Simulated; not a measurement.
{"formula": "Na2PbZnF8", "space_group": "Cmmm", "property": "orbital make-up of the electronic states", "method": {"name": "r²SCAN, with Löwdin's projections of the states", "program": "our DFT code", "known_error": "In our tests on 61 crystals, our DFT code and VASP agreed within 0.05 eV on a centre and 1 point on a share nine times in ten, but another choice of orbitals often changes a share by 10 to 60% of itself, and typically moves a centre by 0.1 eV, or by 0.3 for an early metal's d and 0.7 for a metal's p."}, "notes": ["Our DFT code projects the states on free atoms' orbitals, made orthogonal by Löwdin's method, and our own script averages over energy, so counts and shares are approximate.", "A shell's centre is the mean energy of the middle 80% of its filled states, over all its element's atoms, and its marks are the means around their 10% and 90% points. Its count includes its share of the bonds, so a formally empty shell has one too.", "What a shell has below the lowest energy that is counted, as in the 2s bands of N, O and F, is left out, so its count can be short.", "In our tests against measurement (in arXiv:1505.05245 and arXiv:2007.11150), r²SCAN put the d states of Zn and Cd 1.6 to 3.2 eV too high.", "Energies are from the valence-band top, and states are counted down to −12 eV, or −17 for Pb 6s and Zn 3d. A shell may have gaps between its marks, so its centre is a mean and needn't be a level. Weight in a distant band can pull a mark far out, and the centre too.", "The shares of the highest filled and the lowest empty state are means over any states that are degenerate with them. Those within 0.3 eV can differ, since a flatter band nearby can outweigh that state.", "The rest of the states lies in shells that aren't named, such as most elements' outer s, or in no orbital, as between the atoms. Most metals' empty p shells aren't projected on, so their neighbours' counts and shares take in part of that weight.", "These states are calculated without spin–orbit coupling, which would split Pb 6p.", "The remaining notes are on the crystal's structure and ground state.", "The gap of a halide in r²SCAN is typically 25 to 35% too narrow, by our tests."], "values": {"filled_shells": {"Pb 6s": {"electrons_per_atom": 0.8, "centre_eV": -7.17, "lower_mark_eV": -7.2, "upper_mark_eV": -7.1}, "Pb 6p": {"electrons_per_atom": 0.7, "centre_eV": -4.01, "lower_mark_eV": -4.4, "upper_mark_eV": -2.7}, "Zn 3d": {"electrons_per_atom": 9.9, "centre_eV": -3.05, "lower_mark_eV": -4.3, "upper_mark_eV": -0.7}, "F 2p": {"electrons_per_atom": 5.7, "centre_eV": -2.38, "lower_mark_eV": -4.2, "upper_mark_eV": -0.8}}, "shares_within_0.3_eV_of_the_valence_band_top_percent": {"F 2p": 58, "Zn 3d": 38, "the rest": 5}, "shares_within_0.3_eV_of_the_conduction_band_bottom_percent": {"Pb 6s": 41, "F 2p": 39, "Zn 3d": 1, "the rest": 20}, "shares_of_the_highest_filled_state_percent": {"F 2p": 59, "Zn 3d": 37, "the rest": 4}, "shares_of_the_lowest_empty_state_percent": {"Pb 6s": 38, "F 2p": 35, "Zn 3d": 1, "the rest": 26}}, "structure": {"cell": {"a": 6.877, "b": 7.287, "c": 6.754}, "sites": [["Na", "4k", 0, 0, 0.2683], ["Pb", "2b", 0.5, 0, 0], ["Zn", "2c", 0.5, 0, 0.5], ["F", "4g", 0.2016, 0, 0], ["F", "4h", 0.2304, 0, 0.5], ["F", "8n", 0, 0.315, 0.2373]], "relaxed_in": "r²SCAN", "starting_structure": "a calculated one from the Alexandria database"}, "ground_state": {"method": "r²SCAN", "program": "our DFT code", "energy_above_hull_meV_per_atom": 48, "magnetic_order": "none"}, "run_times": {"this_property": ["Our DFT code, r²SCAN single point with density of states (12 atoms, 100 k-points, 968-point k-mesh for the density of states): 14 s on 16 vCPUs (Intel Xeon)."]}}